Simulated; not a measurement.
{"material": "amorphous Hf₇₇La₁₈Ba₅ oxide", "nominal_atomic_percent": {"Ba": 1.75, "Hf": 26.92, "La": 6.29, "O": 65.03}, "how_its_cells_were_made": "The learned potential PET-MAD-S 1.6 cooled 6 melts of about 100 atoms (starting temperature 4100 to 4500 K) at 91 to 99 K/ps, with its pressure corrected to DFT's, to 45% of their starting temperature, and then to 300 K in a few ps. VASP, in r²SCAN+rVV10 without spin, then relaxed each glass's atoms and volume at 0 K. Springs kept the hot anions from pairing. So fast a quench leaves more disorder than a real glass has, and the composition may really crystallise or unmix.", "cells": 6, "density": {"method": "The volume that VASP's r²SCAN+rVV10 gave after the learned potential's quench.", "known_error": "It was 4% from the measured density (root mean square) in 45 oxide glasses and dense films.", "g_per_cm3": 8.46}, "thermal_conductivity": {"method": "Calculated by the harmonic theory of Allen and Feldman, in r²SCAN+rVV10 without spin, by our plane-wave PAW DFT code. That relaxed each cell's atoms again at its volume, to 0.003 eV/Å, and found its force constants by perturbation theory, at 500 eV and Γ. They were interpolated to 4×4×4 wavevectors, with the long-ranged forces of the Born charges. A mode's diffusivity sums its couplings to the others by the heat flux, and we gave that sum's delta function a Gaussian's standard deviation of 0.99 to 1.1 meV, which is four spacings of the lower half of the modes. The modes have Bose–Einstein statistics, and the structure is frozen at every temperature. Anharmonicity, the long free paths of sound waves, any electrons' heat and a film's interfaces are left out.", "known_error": "It usually reads low, and it failed its check on films. For about 55 bulk oxide glasses at room temperature, it gave a median 0.8 of the measured value, and 0.65 to 1.1 for eight in ten. About a quarter of those were measured as diffusivities, which we multiplied by our own heat capacities. For 19 oxide and nitride films the median was 0.8 too, but that range was 0.5 to 1.6, and it predicted the changes between one laboratory's films no better than assuming none. In–Zn and In–Ga–Zn oxides read 0.45 to 0.75, and no oxide of Hf or Zr could be checked. Other temperatures are nearly unchecked, and the cold values can be much lower still, as Si₃N₄'s was at 100 K.", "numerical_tests": "In tests on three to fourteen oxide cells each, other k-points, a higher cutoff or HSE06 moved the value at 300 K by under 2%. Twice the atoms moved Al₂O₃'s by 2%, and SiO₂'s by −1 ± 8%. VASP's force constants, with our own sum, agreed within 3% in two cells.", "cautions": ["Some of these results are doubtful; see the notes after them."], "at_300_k_w_per_m_k": 0.744, "its_standard_error_over_the_cells": 0.01, "by_cell_at_300_k_w_per_m_k": {"1": 0.75, "2": 0.738, "3": 0.723, "4": 0.787, "5": 0.704, "6": 0.765}, "thermal_diffusivity_at_300_k_mm2_per_s": 0.315, "by_temperature_w_per_m_k": {"100 K": 0.388, "150 K": 0.523, "200 K": 0.623, "250 K": 0.694, "300 K": 0.744, "400 K": 0.806, "500 K": 0.84, "600 K": 0.86}, "notes_on_the_results": {"cautions": ["In cell 5, some interpolated modes away from Γ are imaginary, and are left out."]}}, "minimum_thermal_conductivity": {"method": "Cahill and Pohl's formula, for comparison, with the speeds of sound from Voigt's averages of VASP's r²SCAN+rVV10 elastic constants. For those a learned potential proposed how the ions follow a strain.", "known_error": "For about 75 oxides and nitrides, the value at 300 K was a median 1.0 times the measured one, and 0.7 to 1.6 for eight in ten. Such cells' Young's moduli average about a fifth under the measured ones, so the speeds are probably a tenth low.", "longitudinal_and_transverse_speeds_km_per_s": [4.48, 2.31], "at_300_k_w_per_m_k": 0.81, "at_high_temperature_w_per_m_k": 0.89}, "thermodynamics": {"method": "Our harmonic sums over the same r²SCAN+rVV10 modes of our DFT code, at constant volume.", "known_error": "They weren't checked against measurements. They leave out anharmonicity, expansion, the glass transition and the configurational entropy.", "heat_capacity_j_per_g_k": {"100 K": 0.126, "150 K": 0.182, "200 K": 0.225, "250 K": 0.257, "300 K": 0.279, "400 K": 0.308, "500 K": 0.324, "600 K": 0.334}, "vibrational_entropy_at_300_k_j_per_k_and_mole_of_atoms": 22.0, "zero_point_energy_mev_per_atom": 63.2}, "vibrations": {"method": "Our sums over the same harmonic r²SCAN+rVV10 modes and Allen–Feldman diffusivities of our DFT code, with the cells pooled. A participation ratio is 1 where all atoms share a mode's energy equally.", "known_error": "They weren't checked against measurements. In four cells of various glasses, VASP's wavenumbers agreed within about 5 cm⁻¹ (root mean square). So small a cell describes the lowest band poorly, and overstates a localised mode's participation ratio.", "columns": ["per cent of the modes", "their mean diffusivity in mm²/s", "per cent of the conductivity at 300 K", "their mean participation ratio at Γ", "per cent of the infrared intensity at Γ, by the Born charges of every cell"], "by_wavenumber_per_cm": {"0 to 50": [2.4, 0.706, 6.8, 0.19, 0.2], "50 to 100": [10.1, 0.43, 17.5, 0.24, 1.0], "100 to 150": [11.2, 0.361, 16.0, 0.27, 2.2], "150 to 200": [9.5, 0.289, 10.5, 0.33, 4.1], "200 to 250": [7.9, 0.223, 6.5, 0.34, 6.7], "250 to 300": [6.9, 0.262, 6.4, 0.32, 12.4], "300 to 350": [6.8, 0.295, 6.7, 0.32, 16.2], "350 to 400": [7.0, 0.305, 6.6, 0.32, 15.4], "400 to 450": [6.9, 0.298, 5.9, 0.31, 10.4], "450 to 500": [6.8, 0.279, 5.1, 0.29, 9.6], "500 to 550": [6.2, 0.27, 4.1, 0.26, 7.5], "550 to 600": [5.3, 0.263, 3.1, 0.25, 6.5], "600 to 650": [3.8, 0.248, 1.9, 0.23, 3.1], "650 to 700": [3.0, 0.228, 1.2, 0.27, 1.7], "700 to 750": [3.3, 0.196, 1.0, 0.19, 1.5], "750 to 800": [2.2, 0.104, 0.3, 0.1, 0.9], "800 to 850": [0.8, 0.041, 0.0, 0.05, 0.5], "850 to 900": [0.1, 0.017, 0.0, 0.02, 0.1]}}, "dielectric_response": {"method": "Perturbation theory in r²SCAN+rVV10 by our DFT code, on a shifted 2×2×2 mesh, with the ions' part from the harmonic modes at Γ. One soft mode can dominate that part in a cell, so these are medians over every cell.", "known_error": "These weren't themselves checked against measurements. In 356 oxide cells both constants were a median 2% above those of a method in VASP, whose static constant erred by about 25% against measured oxides. That one was 1.6 to 1.8 times too high for five of nine films with much La or Zr, and only 0.4 to 0.6 of the four highest measured constants, those of Nb₂O₅, SrTa₂O₆, LaLuO₃ and a bismuth borate.", "electronic_dielectric_constant": 4.18, "static_dielectric_constant": 20.0, "mean_born_charges_e": {"Ba": 2.85, "Hf": 4.84, "La": 4.24, "O": -2.5}}, "run_times": ["r²SCAN+rVV10 relaxation, perturbation theory with a field and Allen–Feldman sums in our DFT code, 6 runs (97 to 103 atoms): 711 to 1,041 s each on 16 vCPUs (AMD EPYC)."]}